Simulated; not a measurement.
{"formula": "BiRh2Te2", "space_group": "P6_3/mmc", "property": "plasma frequency and Fermi velocity", "method": {"name": "r²SCAN+rVV10", "program": "The DFT code and BoltzTraP2 26.3.1", "known_error": "In our tests on 28 metals, its plasma frequencies missed the measured ones by 13% in the median and were mostly too high, most of all in the magnets Fe and FeSn, at 1.7 and 2.6 times the measured."}, "notes": ["BoltzTraP2 interpolated the bands from 224 irreducible k-points. The sums over the Fermi surface are at 300 K, without spin–orbit coupling. The plasma frequency is Drude's, unscreened. All electrons are taken to have one mean free path λ, which isn't calculated. Correlations that make electrons heavier are left out."], "structure": {"cell": {"a": 3.995, "c": 16.588}, "sites": [["Bi", "2c", "1/3", "2/3", 0.25], ["Rh", "4e", 0, 0, 0.1607], ["Te", "4f", "1/3", "2/3", 0.5818]], "relaxed_in": "r²SCAN+rVV10", "starting_structure": "a calculated one from the Alexandria database"}, "values": {"plasma_frequency_eV": 4.28, "rms_fermi_velocity_1e5_m_per_s": 6.34, "resistivity_times_mean_free_path_1e-16_ohm_m2": 17.5, "lowest_plasma_frequency_eV": 3.01, "highest_plasma_frequency_eV": 4.79, "resistivity_times_mean_free_path_along_best_axis_1e-16_ohm_m2": 13.8, "resistivity_times_mean_free_path_along_worst_axis_1e-16_ohm_m2": 36.6}, "ground_state": {"method": "r²SCAN+rVV10", "program": "dft", "energy_above_hull_meV_per_atom": 96, "magnetic_order": "none"}, "notes_on_the_results": {"notes": ["The plasma frequency is 4.79 eV in the ab plane and 3.01 along c, with a root mean square of 4.28. On their own k-mesh, these sums have 0.40 states per eV and atom at the Fermi level.", "The resistivity times λ is 13.8 × 10⁻¹⁶ Ω m² in the ab plane and 36.6 along c, with a harmonic mean of 17.5."]}, "run_times": {"this_property": ["r²SCAN+rVV10 single point with band energies, 5 runs (10 atoms, 300 k-points): from 7 s (bands at 38 k-points) to 59 s (bands at 320 k-points) on 16 vCPUs (Intel Xeon), summing to 2.0 min.", "BoltzTraP2, band interpolation and Boltzmann transport, 3 runs (10 atoms, 10 bands): from 6 s (38 irreducible k-points) to 7 s (224 irreducible k-points) on 4 vCPUs (AMD EPYC), summing to 19 s.", "Together these used 33 vCPU-minutes."]}}